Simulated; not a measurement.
{"formula": "Ag2Zn2F7", "space_group": "Fd-3m", "property": "electric field gradients and quadrupole couplings", "method": {"name": "r²SCAN", "program": "dft", "known_error": "In our tests on 74 crystals, none a known magnet or with a U, 83 quadrupole couplings lay typically 10% from the measured ones, but small ones can be far off, and in four salts with nearly degenerate d orbitals Fe's Mössbauer splittings were mostly 1.6 to 3 times too large."}, "notes": ["The gradients are for atoms at rest. Vzz is the tensor's principal value of largest size. A coupling is the size of eQVzz/h, for the isotope's tabulated quadrupole moment Q (Stone, IAEA, INDC(NDS)-0833, 2021). A site's number counts its element's sites in the structure's order.", "The gradients are those of the magnetic state, whose order, uneven filling of the orbitals or slight distortion can give a site a gradient or an asymmetry that the structure's symmetry forbids. Where it makes a site's atoms differ, the largest is given. An NQR line leaves out the hyperfine field of that order, which would split it.", "The remaining notes are on the crystal's structure and ground state.", "Without a U, r²SCAN can turn an insulating oxide or halide with moments into a metal.", "r²SCAN can give a metal moments that are too large, or that the real one lacks, and can choose the wrong order."], "caution": "Some of these results are doubtful; see the notes after them.", "values": {"sites": {"Ag": {"Vzz_1e21_V_per_m2": 14.6, "asymmetry": 0.0}, "Zn": {"Vzz_1e21_V_per_m2": 3.14, "asymmetry": 0.0, "Vzz_axis": "along ⟨111⟩", "isotope": "67Zn", "quadrupole_coupling_size_MHz": 9.25, "highest_NQR_line_MHz": 2.77}, "F1": {"Vzz_1e21_V_per_m2": 0.0}, "F2": {"Vzz_1e21_V_per_m2": 3.63, "asymmetry": 0.98}}}, "structure": {"origin_choice": 2, "cell": {"a": 10.372}, "sites": [["Ag", "16c", 0, 0, 0], ["Zn", "16d", 0.5, 0.5, 0.5], ["F", "8a", 0.125, 0.125, 0.125], ["F", "48f", 0.4193, 0.125, 0.125]], "relaxed_in": "r²SCAN", "starting_structure": "a calculated one from the Alexandria database"}, "ground_state": {"method": "r²SCAN", "program": "dft", "energy_above_hull_meV_per_atom": 11, "magnetic_order": "ferromagnetic"}, "notes_on_the_results": {"notes": ["Among the atoms of Zn, Vzz lies along 4 different directions.", "At Ag and F2, a coarser mesh of k-points may change the gradient by up to a quarter, or by 0.04 × 10²¹ V/m² where it is small.", "Where the asymmetry is near 1, Vzz's sign and axis say little.", "The remaining notes are on the crystal's structure and ground state.", "The Ag ions lie on a symmetry axis and, by a rough count from the net moment, may have their d level partly filled, and no run started from a Jahn–Teller distortion that alternates from ion to ion. So r²SCAN could have missed a gap that needs such a distortion, or an order of the orbitals or charges.", "The ground state's Fermi level lies about 0.2 eV below a gap of about 2.7 eV, with 2 holes between them for every 22 atoms."]}, "run_times": {"this_property": ["r²SCAN single point with electric field gradients, 2 runs (22 atoms, spin-polarised): 18 s (7×7×7 k-mesh) and 25 s (9×9×9 k-mesh) on 16 vCPUs (AMD EPYC)."]}}